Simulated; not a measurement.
{"formula": "ZrRhPtCu", "space_group": "Pmmm", "property": "plasma frequency and Fermi velocity", "method": {"name": "r²SCAN", "program": "The DFT code and BoltzTraP2 26.3.1", "known_error": "In our tests on 28 metals, its plasma frequencies missed the measured ones by 13% in the median and were mostly too high, most of all in the magnets Fe and FeSn, at 1.7 and 2.6 times the measured."}, "notes": ["BoltzTraP2 interpolated the bands from 540 irreducible k-points. The sums over the Fermi surface are at 300 K, without spin–orbit coupling. The plasma frequency is Drude's, unscreened. All electrons are taken to have one mean free path λ, which isn't calculated. Correlations that make electrons heavier are left out."], "values": {"plasma_frequency_eV": 3.0, "rms_fermi_velocity_1e5_m_per_s": 5.39, "resistivity_times_mean_free_path_1e-16_ohm_m2": 34.3, "lowest_plasma_frequency_eV": 2.92, "highest_plasma_frequency_eV": 3.1, "resistivity_times_mean_free_path_along_best_axis_1e-16_ohm_m2": 31.3, "resistivity_times_mean_free_path_along_worst_axis_1e-16_ohm_m2": 36.8}, "structure": {"cell": {"a": 3.694, "b": 3.959, "c": 4.146}, "sites": [["Zr", "1a", 0, 0, 0], ["Rh", "1f", 0.5, 0.5, 0], ["Pt", "1d", 0.5, 0, 0.5], ["Cu", "1g", 0, 0.5, 0.5]], "relaxed_in": "r²SCAN", "starting_structure": "a calculated one from the Alexandria database"}, "ground_state": {"method": "r²SCAN", "program": "dft", "energy_above_hull_meV_per_atom": 0, "magnetic_order": "none"}, "notes_on_the_results": {"notes": ["The plasma frequency is 3.10 eV along c, 2.97 along a and 2.92 along b, with a root mean square of 3.00. On their own k-mesh, these sums have 0.18 states per eV and atom at the Fermi level.", "The resistivity times λ is 31.3 × 10⁻¹⁶ Ω m² along a, 35.4 along c and 36.8 along b, with a harmonic mean of 34.3."]}, "run_times": {"this_property": ["r²SCAN single point with band energies, 3 runs (4 atoms, 720 k-points): from 10 s (bands at 205 k-points) to 12 s (bands at 320 k-points) on 4 vCPUs (AMD EPYC), summing to 34 s.", "BoltzTraP2, band interpolation and Boltzmann transport, 2 runs (4 atoms, 5 bands): 11 s (205 irreducible k-points) and 11 s (540 irreducible k-points) on 4 vCPUs (Intel Xeon).", "Together these used 3.7 vCPU-minutes."]}}